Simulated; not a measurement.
{"formula": "Hf4CoRh3", "space_group": "I4/mmm", "property": "relaxed structure and formation energy", "method": {"name": "r²SCAN", "program": "dft", "known_error": "On magnetic metals in our tests, it missed measured formation enthalpies by 0.08 eV per atom and volumes by 2% on average. Its competing phases and elements may have used any of our builds. Put on one zero, their energies agreed within 0.13 meV per atom in nine of ten, but about one magnetic run in fifty ended in another state."}, "notes": ["A learned potential took the relaxation's first steps, and DFT finished it. No distortion of lower symmetry was looked for, except any that an order of spins or orbitals brings, so the crystal may be unstable against one.", "The values with spin–orbit coupling rest on a further run, with no atom moved and the spins started along c. All the others leave it out.", "The hull is built from a list of measured and predicted phases of these elements, in the same method. Most of those were relaxed by a learned potential and then loosely by DFT, which in a few left the potential's cell as it was.", "In our tests the cohesive energies of 22 transition metals missed by 0.4 eV per atom on average, and a compound carries its elements' errors in proportion.", "The states at the Fermi level are averaged over about 0.1 eV.", "A label such as Rh1 counts that element's sites, in the structure's order.", "The formation energy is relative to hcp Hf, ferromagnetic fcc Co (lower in r²SCAN than its usual form) and fcc Rh.", "Our list of phases has no other structure of this formula, so none was compared.", "r²SCAN puts the magnetic metals Cr, Fe and Co too low in energy beside many of their compounds, so one that has been made can seem unstable, most of all where that element is among its competing phases. In our tests, the formation energies of CoSb, Co₂P, Zr₂Co, HfCo₂, FeGe, FeSi and Cr₃Si lay about 0.1 to 0.2 eV per atom above measured ones, but those of Pt's alloys with Cr or Fe (CrPt₃, FePt, FePt₃ and Fe₃Pt) lay about as far below.", "r²SCAN can give a metal moments that are too large, or that the real one lacks, and can choose the wrong order."], "caution": "Some of these results are doubtful; see the notes after them.", "values": {"formation_energy_eV_per_atom": -0.758, "energy_above_hull_meV_per_atom": 55, "cohesive_energy_eV_per_atom": 6.57, "band_gap_eV": 0.0, "states_at_fermi_level_per_eV_per_atom": 0.72, "unenhanced_sommerfeld_coefficient_mJ_per_K2_per_mol_of_atoms": 1.7, "density_g_per_cm3": 13.23, "volume_Å3_per_atom": 16.98, "magnetic_order": "antiferromagnetic", "kind_of_order_is_decided_in_this_method": true, "net_moment_μB_per_formula_unit": 0.0, "formation_energy_with_spin_orbit_eV_per_atom": -0.766, "band_gap_with_spin_orbit_eV": 0.0, "states_at_fermi_level_with_spin_orbit_per_eV_per_atom": 0.73, "dimensions_of_bonding": 3, "is_polar": false, "nearest_neighbours_Å": {"Hf–Rh": 2.78, "Hf–Co": 2.79}, "neighbours": {"Hf": "6 Rh (2 at 2.78, 2 at 2.79 and 2 at 2.85 Å), 2 Co at 2.79 Å and 6 Hf (1 at 3.17, 1 at 3.24 and 4 at 3.26 Å)", "Co": "8 Hf at 2.79 Å and 6 Rh (2 at 3.14 and 4 at 3.26 Å)", "Rh1": "8 Hf at 2.79 Å, 4 Co at 3.26 Å and 2 Rh at 3.26 Å", "Rh2": "8 Hf (4 at 2.78 and 4 at 2.85 Å), 1 Co at 3.14 Å and 5 Rh at 3.26 Å"}, "lowest_mixture_of_other_formulas": [{"formula": "HfRh", "space_group": "Cmcm", "share_of_atoms": 0.75, "formation_energy_eV_per_atom": -0.946, "structure_is_by_analogy": true}, {"formula": "HfCo", "space_group": "Pm-3m", "share_of_atoms": 0.25, "formation_energy_eV_per_atom": -0.412, "structure_is_from": "the Materials Project"}], "energy_above_that_mixture_meV_per_atom": 55}, "structure": {"cell": {"a": 4.606, "c": 12.803}, "sites": [["Hf", "8g", 0, 0.5, 0.1236], ["Co", "2a", 0, 0, 0], ["Rh", "2b", 0, 0, 0.5], ["Rh", "4e", 0, 0, 0.2451]], "relaxed_in": "r²SCAN", "before_relaxation": {"source": "a calculated one from the Alexandria database", "space_group": "I4/mmm", "cell": {"a": 4.556, "c": 13.157}, "sites": [["Hf", "8g", 0, 0.5, 0.1226], ["Co", "2a", 0, 0, 0], ["Rh", "2b", 0, 0, 0.5], ["Rh", "4e", 0, 0, 0.2471]]}}, "notes_on_the_results": {"notes": ["Against the structure on which the magnetic orders were first compared, the lowest one's relaxation strains the crystal by up to 3.5% and shifts atoms by up to 0.06 Å."]}, "run_times": {"relaxation_and_ground_state": ["The learned potential PET-OMat, first guess at the structure, which DFT may not use (8 atoms): 9 s on 4 vCPUs (AMD EPYC).", "r²SCAN single point, 6 runs (8 atoms): from 10 s (75 k-points, spin-polarised) to 64 s (800 k-points, spin-polarised) on 4 vCPUs (AMD EPYC), summing to 2.6 min.", "r²SCAN single point, 5 runs (16 atoms, spin-polarised): from 15 s (200 k-points, light settings) to 82 s (400 k-points) on 16 vCPUs (AMD EPYC), summing to 3.5 min.", "r²SCAN relaxation, 5 runs (spin-polarised): from 19 s (8 atoms, 288 k-points, 6 steps) to 3.9 min (16 atoms, 144 k-points, 8 steps) on 16 vCPUs, summing to 8.6 min.", "r²SCAN single point with band energies (16 atoms, 400 k-points, bands at 270 k-points, spin-polarised): 2.5 min on 16 vCPUs (AMD EPYC).", "r²SCAN single point with density of states (16 atoms, 100 k-points, 800-point k-mesh for the density of states, spin-polarised): 61 s on 16 vCPUs (AMD EPYC).", "r²SCAN+SOC single point with density of states (16 atoms, 100 k-points, 800-point k-mesh for the density of states): 4.5 min on 16 vCPUs (AMD EPYC).", "Together these used 5.6 vCPU-hours."]}}